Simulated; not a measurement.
{"formula": "Li3GeF7", "space_group": "Cm", "property": "refractive index and optical absorption", "method": {"name": "r²SCAN by independent particles, moved to HSE06's gap, without excitons, local fields, phonons or spin–orbit coupling", "program": "dft", "known_error": "In our tests on 54 crystals with direct gaps over 1.2 eV, it missed the refractive index measured below the gap by 3% on average, while Abbe numbers were about a quarter too high, and absorption near the edge was often only half the measured."}, "notes": ["The onsets rest on HSE06's gap, which is too narrow in such halides, and leave out excitons, which lower a real edge and so take back part of that error. In our tests on five, that gap lay from 1.5 eV under the measured edge of absorption to 0.3 above it.", "The remaining notes are on the crystal's structure and ground state.", "The gap of a halide in r²SCAN is typically 25 to 35% too narrow, by our tests."], "values": {"refractive_index_at_long_wavelengths": 1.37, "electronic_permittivity": 1.86, "refractive_index_at_589_nm": 1.37, "birefringence_at_long_wavelengths": 0.006, "birefringence_at_589_nm": 0.006, "abbe_number": 110, "onset_of_direct_absorption_at_1_per_μm_eV": 8.17, "onset_above_band_gap_eV": 0.16, "onset_of_direct_absorption_at_10_per_μm_eV": 9.72, "direct_absorption_at_589_nm_per_μm": 0, "efficiency_of_an_ideal_solar_cell_0.5_μm_thick_by_direct_absorption_percent": 0.0}, "structure": {"cell": {"a": 6.927, "b": 7.393, "c": 5.07, "beta": 103.28}, "sites": [["Li", "2a", 0, 0, 0], ["Li", "4b", 0.136, 0.2232, 0.6466], ["Ge", "2a", 0.5023, 0, 0.074], ["F", "2a", 0.0397, 0, 0.6592], ["F", "2a", 0.2721, 0, 0.1736], ["F", "2a", 0.7272, 0, 0.9491], ["F", "4b", 0.099, 0.3259, 0.3106], ["F", "4b", 0.4154, 0.1758, 0.8216]], "relaxed_in": "r²SCAN", "starting_structure": "a calculated one from the Alexandria database"}, "ground_state": {"method": "r²SCAN", "program": "dft", "energy_above_hull_meV_per_atom": 72, "magnetic_order": "none"}, "notes_on_the_results": {"notes": ["Every transition is moved up by 1.49 eV, which makes the least direct gap 8.06 eV, as in HSE06. The band gap in HSE06 is 8.01 eV, and without phonons nothing is absorbed between the two.", "The transition across r²SCAN's least direct gap, at Γ, is weak: its Kane energy 2|p|²/m is 0.45 eV, as a mean over polarisations. The first transition at that point whose mean Kane energy is 1 eV or more lies 1.42 eV higher.", "Some polarisation reaches 1 per μm at 8.08 eV, and at 8.52 eV all of them do, a spread of 0.45 eV. The first polarisation lies nearly perpendicular to the bc plane and the last along b, 90° apart.", "Up to 15 eV, the mean ε₂, smoothed by 0.1 eV, has peaks of 0.94 at 10.9 eV and 2.4 at 13.8 eV."]}, "run_times": {"this_property": ["HSE06 single point with band energies (11 atoms, 45 k-points, bands at 5 k-points): 13 s on 16 vCPUs (Intel Xeon).", "r²SCAN single point with independent-particle optics (11 atoms, 147 k-points, 70 bands, k·p interpolation between the k-points): 68 s on 4 vCPUs (Intel Xeon).", "r²SCAN single point with independent-particle optics (11 atoms, 147 k-points, 1 k-point for the optics, 23 empty bands): 26 s on 4 vCPUs (Intel Xeon).", "Together these used 9.7 vCPU-minutes."]}}